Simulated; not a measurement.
{"formula": "YAl3N4", "space_group": "Cm", "property": "a dopant's or impurity's charge states, levels and formation energy", "of": {"defect": "P on Al's site", "site": ["Al", "2a", 0.2359, 0, 0.8852]}, "series": ["Guests on Al's site in YAl3N4 (Cm)", "P on Al's site in different crystals"], "results": {"r²SCAN": {"method": {"name": "r²SCAN supercell at one k-point, searched from several starting structures in PBEsol, corrected for its size, and set against HSE06's band edges, with the energies of the states that are stable or nearly so from a larger supercell of 144 atoms", "program": "VASP 6.6.1 for the supercells and the alignment of the band edges, and our DFT code for the host's permittivities, gap in HSE06 and competing phases, with our own scripts for the search, the relaxations and the size correction", "known_error": "As it's run here, against 16 measured levels of s and p elements on a site (12 in Si or Ge), this method was 0.09 eV off on average, or 7% of the gap (34% at worst), where guessing mid-gap is 31% off. That passed our mark. It gave no value for 2 more. The tests of the method as it's run here weren't blind: the calculation, and our rules for which values count, were refined after results on those cases had been seen, though nothing was fitted to them. Formation energies were checked only for 8 interstitial 3d metals in Si, and were 0.43 eV (16%) from measured ones on average, and mostly too low.", "formation_energies": "They are VASP's, all lowered by 0.03 eV, which is our DFT code's difference from it on single points at a charge of +2, each with its own elements. That is because VASP's PAW files here are lighter."}, "values": {"host_band_gap_in_HSE06_eV": 3.71, "stable_charges": null, "transition_levels": [{"charges": "+2/0", "above_valence_band_eV": 2.53, "below_conduction_band_eV": 1.18}, {"charges": "0/-2", "above_valence_band_eV": 3.32, "below_conduction_band_eV": 0.39}, {"charges": "-2/-3", "above_valence_band_eV": null, "below_conduction_band_eV": null}], "formation_energy_with_fermi_level_at_valence_band_top_eV": {"+2": -1.73, "0": 3.33, "-1": 7.17, "-2": 9.97, "-3": null, "-4": 17.25}, "formation_energy_with_fermi_level_in_mid_gap_eV": 1.98, "growth_for_these_energies": {"chemical_potentials_from_elements_at_0_K_eV": {"P": 0.0, "Al": 0.0}}, "unpaired_electrons": {"+2": 0, "0": 0, "-2": 0, "-3": 1}}, "bader_charges": {"method": "Bader's partition of r²SCAN's density in our DFT code, on VASP's structures and spins, in units of e. They are usually much smaller than formal charges.", "by_the_cell's_charge": {"+2": {"guest": 3.43, "atom_that_it_replaces": 2.47, "nearest_neighbours": [{"element": "N", "count": 4, "mean_charge": -2.26, "in_the_perfect_crystal": -2.39}]}, "0": {"guest": 1.96, "atom_that_it_replaces": 2.47, "nearest_neighbours": [{"element": "N", "count": 3, "mean_charge": -2.24, "in_the_perfect_crystal": -2.36}]}, "−2": {"guest": 0.47, "atom_that_it_replaces": 2.47, "nearest_neighbours": [{"element": "N", "count": 2, "in_the_perfect_crystal": -2.36}]}, "−3": {"guest": -0.15, "atom_that_it_replaces": 2.47, "nearest_neighbours": [{"element": "N", "count": 1, "mean_charge": -2.24, "in_the_perfect_crystal": -2.36}]}}}, "second_code": {"method": "Our DFT code repeated the stable states in r²SCAN as single points on VASP's structures and spins, with its own PAW files and its own energies of the elements. It then searched each for a lower electronic state, with the spin free and the atoms held. The structures, the band edges, any change in a larger supercell and any hydrogen-like estimate are taken from the first calculation, so those aren't checked.", "levels_above_valence_band": {"(0/−2)": {"VASP_eV": 3.32, "dft_eV": 3.31, "difference_as_percent_of_the_gap": -0.1}}, "formation_energy_from_the_elements_in_mid_gap": {"VASP_eV": 2.0, "dft_eV": 1.98}, "search_by_charge": {"+2": "It found no state more than 0.05 eV lower.", "0": "It found no state more than 0.05 eV lower.", "−2": "It found no state more than 0.05 eV lower.", "−3": "It found no state more than 0.05 eV lower."}}, "g0w0": {"method": "Our DFT code ran G₀W₀ from r²SCAN, without spin–orbit coupling, on the host's own cell, with a k-mesh of 4×3×4, and on the defect's closed shells, with the supercell's 72 sites and one k-point. A closed shell's quasiparticle gives the level with the atoms held, and our own code corrects that for the cell's size, taking its charge as a point. VASP's energy of the relaxation that follows is added where an electron leaves, and subtracted where one arrives. A level that takes several electrons at once is the mean of its steps. These levels weren't converged in the cell's size or checked against measurements, and a d or f level can depend strongly on the functional from which G₀W₀ starts.", "host's_gap_eV": 4.09, "levels": {"(0/−2)": {"r²SCAN's_level_as_percent_of_HSE06's_gap": 89, "G₀W₀'s_level_above_its_valence_band_eV": 3.41, "as_percent_of_its_gap": 83, "steps": [{"from_charge": 0, "to_charge": -1, "G₀W₀'s_level_with_the_atoms_held_eV": 4.54, "r²SCAN's_relaxation_energy_eV": 0.72, "change_in_a_larger_supercell_eV": 0.2}, {"from_charge": -2, "to_charge": -1, "G₀W₀'s_level_with_the_atoms_held_eV": 1.99, "r²SCAN's_relaxation_energy_eV": 1.01, "change_in_a_larger_supercell_eV": -0.19}]}}}}, "HSE06": {"method": {"name": "HSE06 supercell at one k-point, with the atoms relaxed from where r²SCAN left them after a search in PBEsol, and corrected for its size, with r²SCAN's changes of energy in a larger supercell of 144 atoms", "program": "Our DFT code, after the semilocal runs in VASP 6.6.1, with our own scripts for the search, the relaxations and the size correction", "known_error": "As it's run here, against 18 measured levels of s and p elements on a site (13 in Si or Ge), this method was 0.08 eV off on average, or 9% of the gap (36% at worst), and mostly too high, where guessing mid-gap is 32% off. That passed our mark. The tests of the method as it's run here weren't blind: the calculation, and our rules for which values count, were refined after results on those cases had been seen, though nothing was fitted to them."}, "values": {"host_band_gap_eV": 3.73, "stable_charges": null, "transition_levels": [{"charges": "+2/0", "above_valence_band_eV": null, "below_conduction_band_eV": null}, {"charges": "0/-2", "above_valence_band_eV": null, "below_conduction_band_eV": null}, {"charges": "-2/-3", "above_valence_band_eV": null, "below_conduction_band_eV": null}, {"charges": "-3/-4", "above_valence_band_eV": null, "below_conduction_band_eV": null}]}}, "DD-RSH-CAM": {"method": {"name": "DD-RSH-CAM supercell at one k-point, with the atoms relaxed from where r²SCAN left them after a search in PBEsol, and corrected for its size, with r²SCAN's changes of energy in a larger supercell of 144 atoms", "program": "Our DFT code, after the semilocal runs in VASP 6.6.1, with our own scripts for the search, the relaxations and the size correction", "known_error": "As it's run here, against 16 measured levels of s and p elements on a site (13 in Si or Ge), this method was 0.10 eV off on average, or 10% of the gap (42% at worst), and mostly too high, where guessing mid-gap is 31% off. That passed our mark. It gave no value for 2 more. The tests of the method as it's run here weren't blind: the calculation, and our rules for which values count, were refined after results on those cases had been seen, though nothing was fitted to them."}, "values": {"host_band_gap_eV": 4.26, "stable_charges": null, "transition_levels": [{"charges": "+2/0", "above_valence_band_eV": null, "below_conduction_band_eV": null}, {"charges": "0/-2", "above_valence_band_eV": null, "below_conduction_band_eV": null}, {"charges": "-2/-3", "above_valence_band_eV": null, "below_conduction_band_eV": null}, {"charges": "-3/-4", "above_valence_band_eV": null, "below_conduction_band_eV": null}]}}}, "formation_energy_from_the_elements_in_mid_gap": {"about": "The guest comes from its element at 0 K, and any atom that it replaces returns to its own, so no compound limits their chemical potentials. The Fermi level is in the middle of HSE06's gap, and each method has its own lowest charge there. The elements have r²SCAN's structures and magnetic orders in each method, but for weak moments and moves worth under 0.05 eV, and any change that r²SCAN found in a larger supercell is added in each. Unless it's noted otherwise, the r²SCAN and rev-vdW-DF2 values are VASP's, shifted by our DFT code's difference from it on single points in r²SCAN. The HSE06 value comes from the same code and supercells as its levels, with no dispersion forces. The rev-vdW-DF2 value comes from single points in VASP on r²SCAN's structures and spins, at each charge within 0.5 eV of the lowest in r²SCAN. HSE06's and rev-vdW-DF2's formation energies haven't been checked against measurements.", "r²SCAN": {"program": "VASP, shifted towards our DFT code", "charge": 2, "energy_eV": 1.98}, "HSE06": {"program": "our DFT code", "charge": 2, "energy_eV": 1.82, "by_charge_with_fermi_level_at_valence_band_top_eV": {"+2": -1.91}}, "rev-vdW-DF2": {"program": "VASP, shifted towards our DFT code", "charge": 2, "energy_eV": 2.27}, "agreement": {"on_the_sign": "they agree", "spread_eV": 0.45, "spread_as_percent_of_the_mean_size": 22}}, "explaining_quantities": {"about": "These are for the first supercell, and the charges that came out stable, except those whose energy is only an estimate. Each functional relaxes from the last one's structure, and stops once it's predicted to gain under 8 meV more (16 in r²SCAN, after its first step), so distances may be a few hundredths of an Å off its own minimum, or still the last one's. One k-point can split bonds that should be equal, by as much as 6% for a soft centre in a narrow gap, and so a splitting of that size doesn't show a real distortion. A guest's move off its site may be false too. Orbitals are Kohn–Sham ones at the supercell's one k-point, which misses the band edges, and count from that functional's own valence-band top with no correction for the cell's charge, so they aren't transition levels. The nearest atoms needn't all be bonded.", "host_band_edges_on_r²SCAN's_structure_with_the_mean_potentials_aligned": {"r²SCAN": {"valence_band_top_eV": 0.0, "conduction_band_bottom_eV": 2.99}, "HSE06": {"valence_band_top_eV": -0.67, "conduction_band_bottom_eV": 3.04}}, "host_static_permittivity_in_r²SCAN_principal_values": [9.7, 9.8, 11.6], "r²SCAN": {"moments_and_shares": "within VASP's atomic spheres", "nearest_atoms_of_the_replaced_atom_Å": {"N": [1.91, 1.93, 1.93, 2.06]}, "by_charge": {"+2": {"is_settled": false, "nearest_atoms_Å": {"N": [1.69, 1.69, 1.7, 1.7]}, "guest_off_its_site_Å": 0.16, "largest_move_of_a_host_atom_Å": 0.93, "the_cell's_moment_μB": 0, "highest_filled_orbital": {"eV": -0.14, "percent_on_the_guest": 0}, "lowest_empty_orbital": {"eV": 3.5, "percent_on_the_guest": 5}}, "0": {"is_settled": false, "nearest_atoms_Å": {"N": [1.72, 1.77, 1.77], "Y": [2.86]}, "guest_off_its_site_Å": 0.36, "largest_move_of_a_host_atom_Å": 0.92, "the_cell's_moment_μB": 0, "highest_filled_orbital": {"eV": 0.93, "percent_on_the_guest": 22}, "lowest_empty_orbital": {"eV": 3.38, "percent_on_the_guest": 7}}, "-2": {"is_settled": false, "nearest_atoms_Å": {"N": [1.86, 1.86], "Y": [2.83, 2.84]}, "guest_off_its_site_Å": 0.51, "largest_move_of_a_host_atom_Å": 0.9, "the_cell's_moment_μB": 0, "highest_filled_orbital": {"eV": 1.22, "percent_on_the_guest": 26}, "lowest_empty_orbital": {"eV": 3.53, "percent_on_the_guest": 14}}, "-3": {"is_settled": false, "nearest_atoms_Å": {"N": [1.78, 2.69], "Y": [2.72], "Al": [2.74]}, "guest_off_its_site_Å": 0.81, "largest_move_of_a_host_atom_Å": 0.88, "the_cell's_moment_μB": 1, "moment_on_the_guest_μB": 0.28, "highest_filled_orbital": {"eV": 1.49}, "lowest_empty_orbital": {"eV": 2.62, "percent_on_the_guest": 38}}}}, "HSE06": {"moments_and_shares": "Hirshfeld's and Voronoi's, in our DFT code", "nearest_atoms_of_the_replaced_atom_Å": {"N": [1.91, 1.93, 1.93, 2.07]}, "by_charge": {"+2": {"is_settled": false, "nearest_atoms_Å": {"N": [1.68, 1.69, 1.7, 1.7]}, "guest_off_its_site_Å": 0.16, "largest_move_of_a_host_atom_Å": 0.93, "the_cell's_moment_μB": 0, "highest_filled_orbital": {"eV": -0.14, "percent_on_the_guest": 0}, "lowest_empty_orbital": {"eV": 4.31, "percent_on_the_guest": 3}}, "0": {"is_settled": false, "nearest_atoms_Å": {"N": [1.72, 1.76, 1.76], "Y": [2.86]}, "guest_off_its_site_Å": 0.34, "largest_move_of_a_host_atom_Å": 0.94, "the_cell's_moment_μB": 0, "highest_filled_orbital": {"eV": 1.06, "percent_on_the_guest": 26}, "lowest_empty_orbital": {"eV": 4.2, "percent_on_the_guest": 5}}, "-2": {"is_settled": false, "nearest_atoms_Å": {"N": [1.86, 1.86], "Y": [2.83, 2.83]}, "guest_off_its_site_Å": 0.51, "largest_move_of_a_host_atom_Å": 0.91, "the_cell's_moment_μB": 0, "highest_filled_orbital": {"eV": 1.38, "percent_on_the_guest": 35}, "lowest_empty_orbital": {"eV": 4.36, "percent_on_the_guest": 11}}, "-3": {"is_settled": false, "nearest_atoms_Å": {"N": [1.77, 2.7], "Y": [2.72], "Al": [2.74]}, "guest_off_its_site_Å": 0.8, "largest_move_of_a_host_atom_Å": 0.89, "the_cell's_moment_μB": 1, "moment_on_the_guest_μB": 0.48, "highest_filled_orbital": {"eV": 1.71, "percent_on_the_guest": 41}, "lowest_empty_orbital": {"eV": 3.41, "percent_on_the_guest": 42}}, "-4": {"is_settled": false, "nearest_atoms_Å": {"N": [1.86, 2.65], "Al": [2.62], "Y": [2.71]}, "guest_off_its_site_Å": 0.92, "largest_move_of_a_host_atom_Å": 1.02, "the_cell's_moment_μB": 0, "highest_filled_orbital": {"eV": 1.87, "percent_on_the_guest": 44}, "lowest_empty_orbital": {"eV": 4.51, "percent_on_the_guest": 2}}}}, "DD-RSH-CAM": {"moments_and_shares": "Hirshfeld's and Voronoi's, in our DFT code", "nearest_atoms_of_the_replaced_atom_Å": {"N": [1.91, 1.93, 1.93, 2.07]}, "by_charge": {"+2": {"is_settled": false, "nearest_atoms_Å": {"N": [1.67, 1.68, 1.7, 1.7]}, "guest_off_its_site_Å": 0.15, "largest_move_of_a_host_atom_Å": 0.96, "the_cell's_moment_μB": 0, "highest_filled_orbital": {"eV": -0.14, "percent_on_the_guest": 0}, "lowest_empty_orbital": {"eV": 4.96, "percent_on_the_guest": 2}}, "0": {"is_settled": false, "nearest_atoms_Å": {"N": [1.71, 1.76, 1.76], "Y": [2.87]}, "guest_off_its_site_Å": 0.35, "largest_move_of_a_host_atom_Å": 0.95, "the_cell's_moment_μB": 0, "highest_filled_orbital": {"eV": 1.21, "percent_on_the_guest": 28}, "lowest_empty_orbital": {"eV": 4.85, "percent_on_the_guest": 5}}, "-2": {"is_settled": false, "nearest_atoms_Å": {"N": [1.85, 1.85], "Y": [2.84, 2.84]}, "guest_off_its_site_Å": 0.51, "largest_move_of_a_host_atom_Å": 0.92, "the_cell's_moment_μB": 0, "highest_filled_orbital": {"eV": 1.53, "percent_on_the_guest": 37}, "lowest_empty_orbital": {"eV": 5.0, "percent_on_the_guest": 8}}, "-3": {"is_settled": false, "nearest_atoms_Å": {"N": [1.76, 2.74], "Y": [2.72], "Al": [2.73]}, "guest_off_its_site_Å": 0.8, "largest_move_of_a_host_atom_Å": 0.9, "the_cell's_moment_μB": 1, "moment_on_the_guest_μB": 0.5, "highest_filled_orbital": {"eV": 1.79, "percent_on_the_guest": 43}, "lowest_empty_orbital": {"eV": 4.14, "percent_on_the_guest": 43}}, "-4": {"is_settled": false, "nearest_atoms_Å": {"N": [1.84, 2.7], "Al": [2.6], "Y": [2.7]}, "guest_off_its_site_Å": 0.91, "largest_move_of_a_host_atom_Å": 1.01, "the_cell's_moment_μB": 0, "highest_filled_orbital": {"eV": 2.06, "percent_on_the_guest": 46}, "lowest_empty_orbital": {"eV": 5.12, "percent_on_the_guest": 2}}}}}, "structure": {"host": {"relaxed_in": "r²SCAN", "relaxed_by": "our DFT code", "cell": {"a": 11.845, "b": 3.271, "c": 5.736, "beta": 118.34}, "sites": [["Y", "2a", 0, 0, 0], ["Al", "2a", 0.2359, 0, 0.8852], ["Al", "2a", 0.4979, 0, 0.4855], ["Al", "2a", 0.7508, 0, 0.414], ["N", "2a", 0.053, 0, 0.6809], ["N", "2a", 0.3036, 0, 0.2896], ["N", "2a", 0.5731, 0, 0.2669], ["N", "2a", 0.7878, 0, 0.784]], "starting_structure": "an ordered model of a disordered alloy, made by putting other elements into a structure from the Materials Project or the Crystallography Open Database and relaxing it with the learned potential PET-OMat"}, "defect_in_r²SCAN": {"supercell_vectors_Å": [[0.0, -9.812, 0.0], [9.133, 0.0, 5.029], [-8.634, -4.906, 5.067]], "the_16_nearest_atoms_from_the_guest_by_charge_Å": {"+2, not settled": [["N", -0.5, 0.0, 1.61], ["N", -1.36, 0.0, -1.0], ["N", 0.86, -1.41, -0.41], ["N", 0.86, 1.42, -0.41], ["Y", -2.95, 0.01, 0.63], ["Al", -1.55, -1.7, -1.99], ["Al", -1.55, 1.7, -1.99], ["Al", 1.58, -1.59, -2.36], ["Al", 1.58, 1.59, -2.36], ["Al", 0.09, 3.29, 0.11], ["Al", 0.1, -3.29, 0.11], ["Al", -1.19, -1.65, 2.63], ["Al", -1.19, 1.65, 2.63], ["Y", 2.86, -1.61, 0.65], ["Y", 2.86, 1.61, 0.65], ["N", -0.09, 1.65, -3.09]], "0, not settled": [["N", -1.36, 0.0, -1.04], ["N", 0.92, 1.47, -0.32], ["N", 0.92, -1.47, -0.31], ["Y", -2.73, 0.0, 0.85], ["Al", -1.61, -1.71, -1.85], ["Al", -1.61, 1.72, -1.85], ["Al", 1.59, -1.64, -2.19], ["Al", 1.59, 1.65, -2.19], ["Al", 0.08, -3.25, 0.33], ["Al", 0.09, 3.25, 0.33], ["N", -0.17, 0.0, 3.31], ["Y", 2.84, 1.6, 0.9], ["Y", 2.84, -1.6, 0.9], ["N", -0.1, -1.72, -2.92], ["N", -0.1, 1.72, -2.93], ["N", -1.48, -3.25, -0.72]], "-2, not settled": [["N", 0.44, 1.64, -0.77], ["N", 0.43, -1.64, -0.77], ["Y", 2.32, 1.52, 0.56], ["Y", 2.32, -1.54, 0.55], ["N", -0.77, -0.01, 2.81], ["Y", -3.13, -0.01, 0.36], ["Al", 1.12, -0.01, 3.02], ["Al", 0.98, 1.66, -2.61], ["Al", 0.98, -1.67, -2.6], ["N", -2.71, -0.01, -1.8], ["Al", -0.5, 3.23, -0.17], ["Al", -0.51, -3.25, -0.17], ["N", 2.72, -0.01, 2.01], ["Al", -1.77, 1.6, 2.69], ["Al", -1.77, -1.61, 2.69], ["Al", -2.31, 1.7, -2.34]], "-3, not settled": [["N", 0.66, 1.31, -1.02], ["N", -0.69, -0.65, 2.52], ["Y", 2.5, 1.01, 0.34], ["Al", -0.43, 2.68, -0.4], ["N", 0.77, -2.71, -1.03], ["Y", -2.99, -0.59, 0.11], ["Al", 1.21, -0.58, 2.75], ["Al", -1.65, 1.0, 2.41], ["Y", 2.38, -2.12, 0.26], ["Al", 1.1, 1.09, -2.83], ["N", -0.69, 2.68, 1.74], ["N", 2.8, -0.59, 1.75], ["N", -2.6, -0.6, -2.06], ["Al", -2.23, 1.11, -2.58], ["N", -2.05, 2.65, -1.43], ["Al", -1.68, -2.25, 2.44]]}}}, "notes": {"on all the methods": ["Charges from +2 to −4 were calculated, in a supercell of 72 atoms whose images lie 9.8 Å apart. There, at one mean-value k-point, away from Γ, VASP relaxed 205 defect structures with PBEsol, and then, with r²SCAN, the best at each charge that the defect held. A relaxation stops, often at its first step in the second functional, once it is predicted to gain under 4 meV more in the first or 8 meV in the second (16 after its first step), and that gain is counted. One that runs out of steps may have up to 50 meV left. The size correction (after Kumagai and Oba) uses a static permittivity of 9.7 to 11.6 by axis. Of the structures in PBEsol, 84 began from random distortions on the reported site, at charges of +2, +1, 0, −1, −2, −3 and −4, and seven of these came to no usable end. Where PBEsol left other forms near the best there, the lowest few were relaxed in r²SCAN too. Last, 13 in PBEsol began from the best structure of a nearby charge. That stage, with its finds carried to nearby charges, lowered the first supercell's own state by 0.60 eV at +2. Since the first supercell's size can decide between close structures, two more of them, at charges of 0 and −2, were relaxed in r²SCAN in a larger one too. No clearly lower state came of that. Each of three sites of Al had its own search through the charges. The numbers here are for the site Al1, on which the defect costs least in r²SCAN, to within 0.05 eV, at a charge of 0.", "The levels on the other sites are only for information, and are from r²SCAN's energies in the first supercell, counted from HSE06's valence-band top. On Al2 it costs 0.04 eV more in mid-gap, and has (+2/0) at 2.69 eV; (0/−2) at 3.57 eV. On Al3 it costs 0.31 eV more in mid-gap, and has (+2/0) at 2.33 eV; (0/−4) at 3.52 eV.", "Only the nearest neighbours are listed, so longer bonds may be left out.", "An element's sites are numbered in the order in which the structure lists them.", "Every value leaves out spin–orbit coupling, which in r²SCAN hardly changes the host's gap.", "The host was relaxed with its symmetry kept. On a coarser k-mesh that both codes took, VASP's gap with the supercell's PAW files differs from our DFT code's in HSE06 by −0.021 eV (−0.6%), and in DD-RSH-CAM by −0.032 eV (−0.8%).", "DD-RSH-CAM's share of exact exchange comes from the electronic permittivity in r²SCAN, and wasn't made self-consistent. Fitted to the screening in the random-phase approximation on r²SCAN's bands, its inverse range is 1.39 Å⁻¹.", "The search can still miss a lower structure. In 91 settled defects of a random sample, twelve further random starting structures at each charge that they held lowered the least energy at some Fermi level by over 0.1 eV in 11, in r²SCAN's first supercell. The median of those falls was 0.4 eV (17% of the gap), and the largest 1.9 eV. Counting unstable charges too, 27 of 424 states fell by over 0.1 eV. This record's values include no such further random structures.", "To scale any error here, 0.1 eV is 2.7% of this crystal's gap in HSE06. The tests and other runs of ours that the methods' notes cite mostly used earlier builds of the programs."], "on r²SCAN": ["Aligned by the mean electrostatic potential, HSE06's valence-band top lies 0.67 eV below r²SCAN's, and its conduction-band bottom 0.05 eV above r²SCAN's, whose gap is 2.99 eV with the supercell's settings. Unless it is said below, a deep level stays put while those edges move, so its depth changes by that edge's shift.", "With r²SCAN, VASP also relaxed the states that are stable or nearly so in a larger supercell, of 144 atoms whose images lie 12.4 Å apart, and corrected them likewise. That changed their energies by −0.05 eV at +2, +0.10 eV at 0, +0.30 eV at −1, +0.11 eV at −2, −0.32 eV at −3 and −0.28 eV at −4. The results include those changes, while the structures and the relaxation that follows a capture are the first cell's. Any other charge takes the change of the nearest one that was repeated. Counting from the valence-band top, the first cell alone gave (+2/0) unsettled at 2.45 eV; (0/−2) at 3.32 eV. Not all of that is settled. A still larger cell might move (−2/−3) by up to as much again, either way.", "The level (+2/0) is where those two charges cross, but the charge +1 may be stable between them, since the search for a trapped electron found, as its lowest, one that has at most a quarter of its orbital on any one atom, and whose depth this method can't give. Such a carrier can still be a small polaron that one atom shares with its neighbours. By r²SCAN or r²SCAN+rVV10, with the self-interaction taken out, most that we examined had over two thirds of their orbital on seven atoms. The charge of 0 may not be stable at all, since the state at a charge of +1 may lie lower. The level (0/−2) takes more than one electron at once (negative U), and there the charge −1 lies 0.52 eV higher.", "At a charge of +2, it has 4 N at 1.70 Å, where Al had 4 N at 1.91 to 2.06 Å, and one Al atom has moved 0.9 Å away from the defect's site. At a charge of 0, it has 3 N at 1.72 to 1.77 Å, where Al had 4 N at 1.91 to 2.06 Å (of which 1 N is now 3.31 Å away), and lies 0.4 Å off the site, and one N atom has moved 0.9 Å away from the defect's site. At a charge of −2, it has 2 N at 1.86 Å, where Al had 4 N at 1.91 to 2.06 Å (of which 2 N are now 2.91 to 3.25 Å away), and lies 0.5 Å off the site, and 2 N atoms have moved 0.9 Å away from the defect's site. At a charge of −3, with one unpaired electron and 47% of the atoms' spin on one P, it has 1 N at 1.78 Å, where Al had 4 N at 1.91 to 2.06 Å (of which 3 N are now 2.69 to 3.37 Å away), and lies 0.8 Å off the site, and 2 N atoms have moved 0.9 Å away from the defect's site.", "The following capture's numbers are only for information, and aren't settled, since the energy of one of its two charges isn't. At a charge of −3 the defect can capture a hole from the valence-band top, which frees 3.46 eV. Of that relaxation, 0.22 eV is the correction for the cell's size, mostly for the ions' polarisation beyond it. The motion and its forces are only those within the cell. By the forces that set off that motion, the phonons' mean energy is 39 meV, and so the Huang–Rhys factor is 33. That makes the band 0.53 eV wide at half its height in the cold, and 0.66 eV at 300 K. The two states' parabolas cross 0.90 eV up, which is the classical barrier to capture without light. Any error in HSE06's gap passes into these energies.", "At a charge of −4 at least one starting structure didn't settle, or moved atoms too far out for this cell, and is left out. At a charge of −3 the search's last stage found a form 0.2 eV lower in PBEsol. It isn't counted, since it moved atoms too far out for this cell, may have distorted the crystal as a whole, or didn't settle in r²SCAN, so such a state isn't ruled out, and the energy and levels at that charge may be off by as much.", "These further numbers aren't settled. A state at a charge of +1 isn't counted, since a carrier might trap itself more deeply. If it is counted, then by r²SCAN's own states, at +2, +1, 0, −1, −2, −3 and −4, the metastable (+2/+1) lies 0.59 eV below the conduction-band bottom. At a charge of +1 the search for a trapped electron found one that is bound by 0.77 eV, but only 24% of it lies on its leading atom. The distortion that traps the electron costs 0.99 eV, so that its light would peak at 1.96 eV.", "At a charge of −3 a lower form was found that couldn't be counted, so its energy and levels aren't settled.", "These numbers aren't settled, and are only for information. The charges that came out stable are +2, 0, −2 and −3. With the Fermi level at the valence-band top, the formation energy came out at 13.42 eV at a charge of −3. Counted from the valence-band top, the runs put the level (−2/−3) at 3.46 eV.", "The size correction reaches 2.5 eV in the first supercell, so the energy at a charge of −4 is less sure. HSE06 often makes so wide a gap too narrow, by a few tenths of an eV or, in the widest, by over 2 eV, so levels may lie further from one edge or both than is given, and one just inside the true gap may be missed. The edges' error also passes into the formation energies of charged states, and of those with a shallow or localised carrier.", "The formation energies count from the elements at 0 K, and not from a real growth, since a compound that limits that is held out so that predictions can be checked on it. So they don't tell how readily the defect forms, and may be below zero."], "on HSE06": ["Our DFT code then relaxed the perfect cell and seven of the defect's structures in HSE06, on the same lattice. The perfect cell's atoms moved by up to 0.01 Å, which gained 0.02 eV, and the defect's structures were given the same moves beforehand. The valence-band top and the gap of 3.73 eV are HSE06's by our DFT code for the crystal's own cell, whose atoms were relaxed likewise, but on a k-mesh and with its symmetry kept. That widened the gap by 0.02 eV.", "The study in r²SCAN has these doubts. At a charge of −3 a lower form was found that couldn't be counted, so its energy and levels aren't settled. The hybrid started only from its structures, so a level beside a charge of −3 isn't settled here either.", "At each structure's end our DFT code searched for a lower electronic state, with the net spin free. The atoms were held in that search, so it can miss a state that is lower only once they have moved. For the states that count it found none more than 0.03 eV lower.", "With r²SCAN, VASP also relaxed the states that are stable or nearly so in a larger supercell, of 144 atoms whose images lie 12.4 Å apart, and corrected them likewise. That changed their energies by −0.05 eV at +2, +0.10 eV at 0, +0.30 eV at −1, +0.11 eV at −2, −0.32 eV at −3 and −0.28 eV at −4. HSE06 wasn't run in that cell, and its energies at those charges are given the same changes. A still larger cell might move a level by up to as much again, either way. Any other charge takes the change of the nearest one that was repeated.", "As the Fermi level rises through the gap, the defect's charge seems to go from +2 to 0, then −2, then −3, then −4. (+2/0) isn't settled: at a charge of +1, the search for a trapped electron found, as its lowest, one that has at most a quarter of its orbital on any one atom, and whose depth this method can't give. Such a carrier can still be a small polaron that one atom shares with its neighbours. By r²SCAN or r²SCAN+rVV10, with the self-interaction taken out, most that we examined had over two thirds of their orbital on seven atoms. Whatever that state's energy, the charges +2 and 0 cross 2.56 eV above the valence-band top and 1.17 eV below the conduction-band bottom. The charge of 0 may not be stable at all, since the state at a charge of +1 may lie lower. (0/−2) isn't settled, and came out 3.32 eV above the valence-band top and 0.41 eV below the conduction-band bottom. It takes more than one electron at once (negative U), and there the charge −1 lies 0.51 eV higher. (−2/−3) isn't settled, and came out 3.47 eV above the valence-band top and 0.26 eV below the conduction-band bottom. (−3/−4) isn't settled, and came out 3.70 eV above the valence-band top and 0.03 eV below the conduction-band bottom.", "Counting from the valence-band top, the study from r²SCAN's energies, in HSE06's gap of 3.71 eV on r²SCAN's structure, has (+2/0) unsettled at 2.53 eV; (0/−2) at 3.32 eV; (−2/−3) at 3.46 eV. Not all of that study's levels are settled.", "At a charge of +2, it has 4 N at 1.69 Å, where Al had 4 N at 1.91 to 2.07 Å, and one Al atom has moved 0.9 Å away from the defect's site. At a charge of 0, it has 3 N at 1.72 to 1.76 Å, where Al had 4 N at 1.91 to 2.07 Å (of which 1 N is now 3.30 Å away), and lies 0.3 Å off the site, and one N atom has moved 0.9 Å away from the defect's site. At a charge of −2, it has 2 N at 1.86 Å, where Al had 4 N at 1.91 to 2.07 Å (of which 2 N are now 2.90 to 3.26 Å away), and lies 0.5 Å off the site, and 2 N atoms have moved 0.9 Å away from the defect's site. At a charge of −3, with one unpaired electron and 48% of the atoms' spin on one P, it has 1 N at 1.77 Å, where Al had 4 N at 1.91 to 2.07 Å (of which 3 N are now 2.70 to 3.36 Å away), and lies 0.8 Å off the site, and 2 N atoms have moved 0.8 to 0.9 Å away from the defect's site. At a charge of −4, it has 1 N at 1.86 Å, where Al had 4 N at 1.91 to 2.07 Å (of which 3 N are now 2.65 to 3.45 Å away), and lies 0.9 Å off the site, and 3 N atoms have moved 0.9 to 1.0 Å away from the defect's site.", "The defect's own relaxation in HSE06 gained 0.02 eV at +2, 0.02 eV at 0, 0.01 eV at −1, 0.02 eV at −2, 0.02 eV at −3 and 0.03 eV at −4.", "The following capture's numbers are only for information, and aren't settled, since its level isn't. At a charge of −3 the defect can capture a hole from the valence-band top, which frees 3.47 eV. Of that relaxation, 0.21 eV is the correction for the cell's size, mostly for the ions' polarisation beyond it. The motion and its forces are only those within the cell. By the forces that set off that motion, the phonons' mean energy is 40 meV, and so the Huang–Rhys factor is 36. That makes the band 0.57 eV wide at half its height in the cold, and 0.70 eV at 300 K. The two states' parabolas cross 0.70 eV up, which is the classical barrier to capture without light. Any error in HSE06's gap passes into these energies.", "At a charge of −4 at least one starting structure didn't settle, or moved atoms too far out for this cell, and is left out. At a charge of −3 the search's last stage found a form 0.2 eV lower in PBEsol. It isn't counted, since it moved atoms too far out for this cell, may have distorted the crystal as a whole, or didn't settle in r²SCAN, so such a state isn't ruled out, and the energy and levels at that charge may be off by as much. That near the conduction-band bottom, and at so high a charge, (−2/−3) and (−3/−4) may not lie in the gap at all, given the error of the correction for the cell's size.", "These further numbers aren't settled. A state at a charge of +1 isn't counted, since a carrier is held only weakly or loosely, and a distortion that wasn't calculated might trap it. If it is counted, then by HSE06's own states, at +2, +1, 0, −1, −2, −3 and −4, the metastable (+2/+1) lies 0.39 eV below the conduction-band bottom, and the uncounted state at a charge of +1 misses being stable by 0.77 eV.", "HSE06 often makes so wide a gap too narrow, by a few tenths of an eV or, in the widest, by over 2 eV, so levels may lie further from one edge or both than is given, and one just inside the true gap may be missed."], "on DD-RSH-CAM": ["Our DFT code then relaxed the perfect cell and seven of the defect's structures in DD-RSH-CAM, on the same lattice. The perfect cell's atoms moved by up to 0.01 Å, which gained 0.03 eV, and the defect's structures were given the same moves beforehand. The valence-band top and the gap of 4.26 eV are DD-RSH-CAM's by our DFT code for the crystal's own cell, whose atoms were relaxed likewise, but on a k-mesh and with its symmetry kept. That widened the gap by 0.04 eV. DD-RSH-CAM's share of exact exchange falls from 100% at short range to 20% at long range, which is the inverse of the crystal's electronic permittivity, and is half way between at 0.3 Å.", "The study in r²SCAN has these doubts. At a charge of −3 a lower form was found that couldn't be counted, so its energy and levels aren't settled. The hybrid started only from its structures, so a level beside a charge of −3 isn't settled here either.", "At each structure's end our DFT code searched for a lower electronic state, with the net spin free. The atoms were held in that search, so it can miss a state that is lower only once they have moved. For the states that count it found none more than 0.03 eV lower.", "With r²SCAN, VASP also relaxed the states that are stable or nearly so in a larger supercell, of 144 atoms whose images lie 12.4 Å apart, and corrected them likewise. That changed their energies by −0.05 eV at +2, +0.10 eV at 0, +0.30 eV at −1, +0.11 eV at −2, −0.32 eV at −3 and −0.28 eV at −4. DD-RSH-CAM wasn't run in that cell, and its energies at those charges are given the same changes. A still larger cell might move a level by up to as much again, either way. Any other charge takes the change of the nearest one that was repeated.", "As the Fermi level rises through the gap, the defect's charge seems to go from +2 to 0, then −2, then −3, then −4. (+2/0) isn't settled: at a charge of +1, the search for a trapped electron found, as its lowest, one that has at most a quarter of its orbital on any one atom, and whose depth this method can't give. Such a carrier can still be a small polaron that one atom shares with its neighbours. By r²SCAN or r²SCAN+rVV10, with the self-interaction taken out, most that we examined had over two thirds of their orbital on seven atoms. Whatever that state's energy, the charges +2 and 0 cross 3.09 eV above the valence-band top and 1.17 eV below the conduction-band bottom. The charge of 0 may not be stable at all, since the state at a charge of +1 may lie lower. (0/−2) isn't settled, and came out 3.82 eV above the valence-band top and 0.44 eV below the conduction-band bottom. It takes more than one electron at once (negative U), and there the charge −1 lies 0.43 eV higher. (−2/−3) isn't settled, and came out 3.85 eV above the valence-band top and 0.41 eV below the conduction-band bottom. (−3/−4) isn't settled, and came out 4.16 eV above the valence-band top and 0.10 eV below the conduction-band bottom.", "Counting from the valence-band top, the study from r²SCAN's energies, in HSE06's gap of 3.7 eV, has (+2/0) unsettled at 2.53 eV; (0/−2) at 3.32 eV; (−2/−3) at 3.46 eV. That puts (0/−2) 0.39 eV and (−2/−3) 0.25 eV below HSE06's conduction-band bottom. Not all of that study's levels are settled.", "At a charge of +2, it has 4 N at 1.67 to 1.70 Å, where Al had 4 N at 1.91 to 2.07 Å, and one Al atom has moved 1.0 Å away from the defect's site. At a charge of 0, it has 3 N at 1.71 to 1.76 Å, where Al had 4 N at 1.91 to 2.07 Å (of which 1 N is now 3.32 Å away), and lies 0.3 Å off the site, and one N atom has moved 0.9 Å away from the defect's site. At a charge of −2, it has 2 N at 1.85 Å, where Al had 4 N at 1.91 to 2.07 Å (of which 2 N are now 2.93 to 3.27 Å away), and lies 0.5 Å off the site, and 2 N atoms have moved 0.9 Å away from the defect's site. At a charge of −3, with one unpaired electron and 50% of the atoms' spin on one P, it has 1 N at 1.76 Å, where Al had 4 N at 1.91 to 2.07 Å (of which 3 N are now 2.74 to 3.37 Å away), and lies 0.8 Å off the site, and 2 N atoms have moved 0.9 Å away from the defect's site. At a charge of −4, it has 1 N at 1.84 Å, where Al had 4 N at 1.91 to 2.07 Å (of which 3 N are now 2.70 to 3.46 Å away), and lies 0.9 Å off the site, and 3 N atoms have moved 0.9 to 1.0 Å away from the defect's site.", "The defect's own relaxation in DD-RSH-CAM gained 0.03 eV at +2, 0.03 eV at 0, 0.02 eV at −1, 0.03 eV at −2, 0.04 eV at −3 and 0.06 eV at −4.", "The following capture's numbers are only for information, and aren't settled, since one of its two states isn't counted as stable. At a charge of −2 the defect can capture a hole from the valence-band top, which frees 3.39 eV. Of that relaxation, 0.20 eV is the correction for the cell's size, mostly for the ions' polarisation beyond it. The motion and its forces are only those within the cell. Any error in DD-RSH-CAM's gap passes into these energies. So this capture's relaxation probably includes a step from one well to another, which one pair of parabolas doesn't describe, and no phonon energy, Huang–Rhys factor, barrier or width is given. This capture is at the level (−1/−2), 3.39 eV above the valence-band top and 0.87 eV below the conduction-band bottom. That isn't among the levels above, since the state at a charge of −1 misses being stable by 0.43 eV where it comes nearest. In that state, with one unpaired electron and 54% of the atoms' spin on one Al and two Y, it has 3 N at 1.69 to 1.74 Å, where Al had 4 N at 1.91 to 2.07 Å (of which 1 N is now 3.38 Å away), and lies 0.4 Å off the site, and one N atom has moved 1.0 Å away from the defect's site.", "At a charge of −4 at least one starting structure didn't settle, or moved atoms too far out for this cell, and is left out. At a charge of −3 the search's last stage found a form 0.2 eV lower in PBEsol. It isn't counted, since it moved atoms too far out for this cell, may have distorted the crystal as a whole, or didn't settle in r²SCAN, so such a state isn't ruled out, and the energy and levels at that charge may be off by as much. That near the conduction-band bottom, and at so high a charge, (−3/−4) may not lie in the gap at all, given the error of the correction for the cell's size.", "These further numbers aren't settled. A state at a charge of +1 isn't counted, since a carrier is held only weakly or loosely, and a distortion that wasn't calculated might trap it. If it is counted, then by DD-RSH-CAM's own states, at +2, +1, 0, −1, −2, −3 and −4, the metastable (+2/+1) lies 0.37 eV below the conduction-band bottom, and the uncounted state at a charge of +1 misses being stable by 0.80 eV."]}, "run_times": ["HSE06 single point, with a search for lower states, in our DFT code, 2 runs (72 atoms): 175 to 192 s each on 8 vCPUs (AMD EPYC, Intel Xeon).", "HSE06 relaxation, with a search for lower states, in our DFT code, 8 runs (72 atoms): 117 to 1,705 s each on 8 vCPUs (AMD EPYC, Intel Xeon).", "HSE06 band edges of the host in our DFT code (8 atoms): 15 s on 16 vCPUs (AMD EPYC).", "HSE06 relaxation of the host's own cell in our DFT code (8 atoms): 34 s on 8 vCPUs (AMD EPYC).", "HSE06 band edges of the host in our DFT code (8 atoms): 35 s on 8 vCPUs (Intel Xeon).", "DD-RSH-CAM single point, with a search for lower states, in our DFT code, 2 runs (72 atoms): 261 to 449 s each on 8 vCPUs (AMD EPYC).", "DD-RSH-CAM relaxation, with a search for lower states, in our DFT code, 8 runs (72 atoms): 179 to 1,978 s each on 8 vCPUs (AMD EPYC, Intel Xeon).", "DD-RSH-CAM band edges of the host in our DFT code (8 atoms): 25 s on 16 vCPUs (AMD EPYC).", "DD-RSH-CAM relaxation of the host's own cell in our DFT code (8 atoms): 42 s on 8 vCPUs (AMD EPYC).", "DD-RSH-CAM band edges of the host in our DFT code (8 atoms): 39 s on 8 vCPUs (AMD EPYC).", "HSE06 single point of a reference in our DFT code, 2 runs (1 to 4 atoms): 12 to 54 s each on 8 vCPUs (AMD EPYC, Intel Xeon).", "r²SCAN single point, with a search for lower states, in our DFT code, 5 runs (72 atoms): 29 to 150 s each on 8 vCPUs (AMD EPYC, Intel Xeon).", "r²SCAN single point of a reference in our DFT code, 2 runs (1 to 4 atoms): 3 to 4 s each on 8 vCPUs (AMD EPYC).", "G₀W₀ of the host in our DFT code (8 atoms): 34 s on 16 vCPUs (Intel Xeon).", "G₀W₀ of a doped supercell in our DFT code, 2 runs (72 atoms): 31 to 89 s each on 16 vCPUs (Intel Xeon)."]}